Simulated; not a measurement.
{"step": "CH2C(O)CHNCH* → CH2C(O)CHNC* + H*", "face": "Cu(111)", "about": "Part of a network of reactions for the thermal atomic layer deposition of Cu on itself. The slab was cut from the crystal at rev-vdW-DF2's lattice (a = 3.608 Å), and is 6.2 Å thick, with its lowest 50% of atoms held. In rev-vdW-DF2's tests of this slab with Cl, CO and an adatom, a finer k-mesh than the energies' moved an energy of adsorption by up to 0.02 eV (1.4%), a wider cell (where the site was the same) by 0.03 eV (2.2%), and more held layers by 0.04 eV (3.0%), where the percentages are of those energies' mean size.", "method": "Plane-wave PAW DFT in our DFT code. rev-vdW-DF2 made the structures and vibrations, from starts that learned potentials proposed, and r²SCAN+rVV10, optB88-vdW and RPBE are single points on those structures. optB88-vdW is close kin to rev-vdW-DF2, so their agreement shows little, and RPBE has no dispersion, so it binds large fragments too weakly. A star marks what is adsorbed. Each fragment is alone in its cell on a clean face, where a film that grows is crowded and rough. Energies are electronic, with no zero-point energy unless they say so. The slab is Cu64, with its lowest 32 atoms held, in a cell of 0.90 nm² by 22.5 Å, with a dipole correction. Its k-mesh is 2×2 shifted for structures and 4×4 shifted for energies, which are extrapolated from a Gaussian smearing of 0.2 eV. Each energy had a search for lower electronic states. rev-vdW-DF2's also tested for a magnet, and the other methods have spin only where it found one. Wavenumbers are with the slab held still, so by the reduced mass the stretch of a bond to one of its atoms is too low, by up to about half where that atom is much the lighter. Reactants and products are each at their lowest found, and apart, from runs that aren't among those timed here. Atoms count as bonded within 1.22 times the sum of their covalent radii plus 0.1 Å, and hollows of different stacking aren't told apart.", "search": "The learned potential PET-MAD began 18 scans and 40 guesses with the bonds half made, and refined the lowest, which it also tried at 24 other places. Another learned potential climbed from 32 copies of the lowest tops. DFT tried 2 of the lowest paths, and a lower one may exist. Moves between sites and conformers are taken to be faster than the step. One calculator jumped between all these structures, which is the likely cause of any warning on its trajectory's energy.", "known_errors": ["Against 15 barriers of small molecules on Ru, Rh, Ir and NiAl, derived from measurements (three are those of functionals that match molecular beams, one of them RPBE), the mean absolute error was 0.41 eV (46% of the mean size) in rev-vdW-DF2, 0.50 (55%) in r²SCAN+rVV10, 0.35 (39%) in optB88-vdW and 0.16 (18%) in RPBE. On average rev-vdW-DF2 put the 7 from the gas 0.56 eV (77%) too low, the 5 splittings on the surface 0.29 eV (31%) too low and the 3 recombinations 0.28 eV (22%) too high. In rev-vdW-DF2, 29 differences between them of over 0.2 eV (0.87 on average) were 58% off, and 86% had the right sign. So rev-vdW-DF2 missed our pass mark (0.2 eV and 25%, with differences under 50% off and 85% right in sign). RPBE met it. Trends between faces are barely tested. No measured case had a halogen, a precursor or a large ligand, or was on Mo or a silicide.", "A random 162 steps were searched again on PET-MAD alone, about three times as hard and from another seed. In rev-vdW-DF2 its top was over 0.1 eV lower (about 14% of a typical barrier) in 24, and that much higher in 11. Only 10 of the lower ones were converged saddles that lead to the products, and those were at most 0.5 eV lower.", "As a test of the program alone, VASP made r²SCAN+rVV10 single points on the same structures for 1099 steps of smaller fragments without spin. Its barriers differed from our DFT code's by a mean 0.004 eV (0.6% of their mean size), and by at most 0.03."], "outcome": "The top is a saddle that was converged on DFT's forces, with a negative curvature along its mode. DFT relaxations from its two sides gave the structures before and after it. Those could stop at 0.05 eV/Å, so either may be a shelf and no true minimum.", "top_above_the_reactants_eV": {"rev-vdW-DF2": 0.95, "r²SCAN+rVV10": 0.84, "optB88-vdW": 1.04, "RPBE": 1.03, "range": "0.20 eV, 21% of their mean size (0.20 eV without RPBE)"}, "reaction_energy_eV": {"rev-vdW-DF2": 0.16, "r²SCAN+rVV10": -0.04, "optB88-vdW": 0.21, "RPBE": 0.25, "range": "0.29 eV, 176% of their mean size (0.25 eV without RPBE)", "signs": "differ"}, "rates": {"about": "By transition-state theory, at kT/h over the highest in free energy of the top and the two sides, with no tunnelling, diffusion or count of equivalent paths. Where two fragments meet, a constant is per site, and is to be multiplied by both coverages. The adsorbate's atoms vibrate harmonically on a rigid slab, with imaginary modes and those under 50 cm⁻¹ raised to that, which understates the entropy of what is loosely bound.", "°C": [200, 300, 400], "forward": {"rev-vdW-DF2_zero_point_change_to_the_top_eV": -0.18, "rev-vdW-DF2_prefactor_over_the_top_at_300_°C_per_s": "4.5e+12", "log10_rate_constant_per_s": {"rev-vdW-DF2": [4.4, 5.9, 7.0], "r²SCAN+rVV10": [5.6, 6.9, 7.8], "optB88-vdW": [3.5, 5.1, 6.3], "RPBE": [3.6, 5.2, 6.4], "range": [2.1, 1.8, 1.5], "range_without_RPBE": [2.1, 1.8, 1.5]}}, "backward": {"rev-vdW-DF2_zero_point_change_to_the_top_eV": -0.04, "rev-vdW-DF2_prefactor_over_the_top_at_300_°C_per_s": "5.0e+12", "log10_rate_constant_per_s": {"rev-vdW-DF2": [4.7, 6.1, 7.1], "r²SCAN+rVV10": [3.7, 5.3, 6.4], "optB88-vdW": [4.3, 5.8, 6.9], "RPBE": [4.9, 6.3, 7.3], "range": [1.2, 1.0, 0.9], "range_without_RPBE": [1.0, 0.8, 0.7]}}}, "in_rev-vdW-DF2": {"apart": {"CH2C(O)CHNCH*": "C to 1 Cu (×4); O to 1 Cu", "CH2C(O)CHNC*": "C to 3 Cu; C to 1 Cu (×2); O to 2 Cu", "H*": "H to 3 Cu"}, "along_the_path": {"before": {"eV_against_the_top_on_the_structures_mesh": -0.93, "parting_C1–H2_Å": 1.1, "bonded": "C to 1 Cu (×3); O to 1 Cu"}, "top": {"eV_against_the_top_on_the_structures_mesh": 0.0, "parting_C1–H2_Å": 1.6, "bonded": "C to 3 Cu; H to 1 Cu; C to 1 Cu (×2); O to 2 Cu"}, "after": {"eV_against_the_top_on_the_structures_mesh": -0.73, "parting_C1–H2_Å": 2.76, "bonded": "C to 3 Cu; H to 3 Cu; C to 1 Cu; O to 2 Cu"}}, "at_the_top": {"bonds_to_the_slab_Å": {"C1–Cu(s)": [1.94, 1.99, 2.14], "H2–Cu(s)": [1.63], "C6–Cu(s)": [2.37], "C7–Cu(s)": [2.28], "O10–Cu(s)": [2.05, 2.08]}, "own_bonds_Å": {"C1–N3": 1.27, "N3–C4": 1.32, "C4–C6": 1.45, "C6–C7": 1.42, "C6–O10": 1.33}, "bader_charge_e": -1.13, "bader_charges_e": {"C1": 0.25, "N3": -1.25, "C4": 0.52, "C6": 0.59, "C7": -0.18, "O10": -1.1}, "work_function_eV": {"clean": 5.02, "with_it": 4.63}, "d_band_centre_of_the_bonded_atoms_when_clean_eV": -2.44, "largest_move_of_a_slab_atom_Å": 0.2, "wavenumbers_cm-1": "942i 84 113 146 190 234 265 288 325 387 444 460 487 561 645 696 719 850 905 974 1192 1224 1261 1366 1395 1410 1508 2911 3085 3088", "structure_Å": "C1 0.00 0.00 1.37; H2 1.60 0.00 1.29; N3 -0.40 -0.39 2.51; C4 -1.60 -0.74 2.95; H5 -1.66 -1.40 3.82; C6 -2.80 -0.38 2.24; C7 -3.91 -1.26 2.13; H8 -4.91 -0.79 2.13; H9 -3.86 -2.21 2.67; O10 -2.84 0.80 1.63; Cu(s) -0.27 -1.36 -0.07; Cu(s) -1.43 1.00 0.12; Cu(s) 1.09 1.03 0.13; Cu(s) -2.88 -1.41 0.10; Cu(s) -4.09 1.02 0.02"}}, "run_times": ["a search for a fragment's poses with the learned potential PET-MAD (74 atoms): 500 s on 16 vCPUs (AMD EPYC).", "a search for a step's saddles with the learned potential PET-MAD (74 atoms): 667 s on 16 vCPUs (AMD EPYC).", "rev-vdW-DF2 search for a saddle and its ends in our DFT code, with the learned potential PET-MAD choosing the steps (74 atoms): 849 s on 16 vCPUs (AMD EPYC).", "rev-vdW-DF2 relaxation of a slab in our DFT code (64 atoms): 33 s on 16 vCPUs (AMD EPYC).", "rev-vdW-DF2 single point on a slab in our DFT code, with a search for lower electronic states, 3 runs (64 to 74 atoms): 61 to 603 s each on 16 vCPUs (AMD EPYC, Intel Xeon).", "r²SCAN+rVV10 single point on a slab in our DFT code, with a search for lower electronic states, 2 runs (64 to 74 atoms): 156 to 182 s each on 16 vCPUs (AMD EPYC).", "optB88-vdW single point on a slab in our DFT code, with a search for lower electronic states, 2 runs (64 to 74 atoms): 51 to 133 s each on 16 vCPUs (AMD EPYC, Intel Xeon).", "RPBE single point on a slab in our DFT code, with a search for lower electronic states, 2 runs (64 to 74 atoms): 42 to 177 s each on 16 vCPUs (AMD EPYC, Intel Xeon).", "searches for saddles and their ends with a learned potential, and not DFT (74 atoms): 10 s on one shared H100.", "rev-vdW-DF2 force constants of an adsorbate by finite differences in our DFT code, 2 runs (74 atoms): 558 to 561 s each on 16 vCPUs (AMD EPYC)."]}